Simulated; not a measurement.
{"material": "amorphous SiO₂/largely crystalline HfO₂ with an oxide layer of 50% Dy and 50% P", "family": "dipole layers between amorphous silica and largely crystalline hafnia", "design": {"dopant": "Dy", "codopant": "P", "share": 50}, "added_cations_1e14_per_cm2": {"Dy": 3.63, "P": 3.63}, "method": "Learned potentials made this structure. NEP89 quenched the two films, and PET-MAD relaxed them, and then, with every mass set to 25 u, melted the middle of the stack at 5000 K, held it at 3200 K for 4.5 ps, cooled it to 1400 K in 9 ps and then to 100 K, and relaxed it. r²SCAN in our DFT code at 500 eV (PAW, Γ point, dipole correction) then relaxed it for up to 12 steps, towards 0.12 eV/Å. Atoms tagged 0 stayed where the potentials put them, and those tagged 2 moved as one body. The undoped stacks' and crystalline oxides' values were calculated beforehand in our DFT code, with the same PAW files. A threshold shift is the vacuum step of a blank, which is the same stack with a layer of HfO₂, less this stack's. The learned potential is poor for open 4f shells, so it melted Y in place of Dy, and only the DFT relaxation tells the two apart. There Dy is trivalent, with its 4f electrons held in the core, so their levels are left out of the gap. In trials with P alone, no chain of bonds joined the silica to the hafnia in 3 of 16 cells. The shift of such a cell is that of two separate faces with the oxide between them, and not of a bonded gate stack.", "check_against_measurements": "This method missed its check: for six elements, differences between mean shifts were 0.32 V off, where 0.25 was allowed and predicting no change gives 0.44. That supports a large change's direction, and not its size. The other quantities are unchecked. Measured with Dy alone, in other stacks: about −0.25 V from a 1 nm cap, of which an unknown share reached the interface (Van Elshocht et al., Journal of Vacuum Science and Technology B 27, 209, 2009). No measured shift was compared for P.", "limits": "There is no silicon channel, gate metal or fixed charge, and the layer was put at the interface by hand. The potentials have no explicit long-range electrostatics. PET-MAD's energies favour large dipoles more than r²SCAN's do, so it probably exaggerates differences between layers. The slab's free faces can set its gap. The melt's height is fixed by an assumed volume for each oxide, which the added thickness mostly repeats.", "note": "This is one small glass. Its step scatters from glass to glass by 0.6 to 1.2 V, depending on the layer, so only the mean of many is a prediction. A state's shares are as our DFT code divides it among the atoms, and another division would give other shares.", "caution": "Some of these results are doubtful; see the notes after them.", "zero_of_the_shifts": "The blank only adds HfO₂ to HfO₂, which should shift nothing, yet its vacuum step lies 0.26 ± 0.05 V from that of the stack with no layer, for an unknown cause. So the zero of these shifts is unsure by about that much, and those from the blank were mostly more negative than the measured ones. This layer's mean shift is negative from the blank and positive from the stack with no layer, so the calculation doesn't show which way it moves a threshold.", "threshold_shift_of_all_cells_V": {"mean": -0.204, "standard_error": 0.08, "cells": 128, "mean_from_the_stack_with_no_layer": 0.061}, "r2SCAN": {"vacuum_step_hafnia_less_silica_eV": -1.649, "slab_gap_eV": 3.738, "highest_filled_state_shares": {"Si": 0.0, "O": 0.95, "Hf": 0.04, "Dy": 0.0, "P": 0.0}, "lowest_empty_state_shares": {"Si": 0.0, "O": 0.4, "Hf": 0.59, "Dy": 0.0, "P": 0.0}, "threshold_shift_V": -0.655, "largest_force_left_eV_per_angstrom": 0.935, "dopants": {"Dy": {"effective_coordination_number": 5.63, "oxygen_bond_angstrom": 2.284, "share_of_its_oxygens_on_Si": 0.32, "share_of_its_oxygens_on_Hf": 0.42}, "P": {"effective_coordination_number": 3.97, "oxygen_bond_angstrom": 1.537, "share_of_its_oxygens_on_Si": 0.25, "share_of_its_oxygens_on_Hf": 0.44}}, "Si_O_Si_bridges": 42, "oxygens_on_one_Si": 12, "O_O_bonds": 0}, "structure_from_the_learned_potentials": {"cell_angstrom": [10.5, 10.5, 30.0], "elements": "Si O Si Si Si O O Si O O Si O O O O O Si O Si O O O O Si O Si Si O O O O Si O O O Si Si Si O O O Si Si Si Si O Si O O O O O O Si O O Si O O O O O O O O O Si O O Si O O Hf Hf O O O O Hf O Hf O O O O O O O Hf O O O O Hf Hf O O O Hf Hf O O Hf Hf O O O Hf O O O O O O O Hf Hf O Hf O O O O O O O O Hf O Hf O Hf Hf O O Hf O Hf O Hf O Hf Hf O O O O O Dy O O P O O P O Dy P O P O O O Dy O O O Dy", "tags": "000101000001100001110101011000110100001110110110101011000011010011101011212221211122111211212222122122212211221122212211112211121211211221221111111111111111111111111111", "positions_angstrom": [[4.517, 4.554, 6.335], [3.075, 4.313, 7.029], [4.161, 9.939, 6.352], [7.841, 9.254, 13.173], [8.043, 7.101, 6.418], [4.231, 0.722, 10.404], [4.951, 3.144, 5.679], [3.866, 0.668, 8.833], [1.1, 3.578, 8.695], [8.564, 9.489, 8.784], [5.426, 1.963, 6.696], [10.064, 0.26, 10.611], [9.469, 3.42, 10.586], [9.339, 2.092, 8.424], [1.422, 2.11, 6.588], [8.844, 5.83, 5.822], [1.598, 0.598, 7.169], [6.249, 9.285, 13.36], [3.501, 0.172, 11.738], [8.166, 9.321, 11.577], [9.036, 8.365, 6.48], [10.359, 6.97, 12.843], [6.899, 2.22, 7.261], [9.343, 3.935, 14.528], [2.257, 0.732, 8.647], [6.65, 5.888, 11.284], [9.213, 9.381, 10.31], [7.51, 6.721, 7.916], [4.508, 1.939, 8.05], [8.569, 0.456, 6.527], [0.672, 8.541, 14.73], [10.024, 7.485, 14.345], [5.689, 4.797, 7.442], [10.061, 3.68, 15.975], [2.621, 10.382, 6.133], [6.006, 6.187, 8.214], [9.541, 4.578, 6.537], [8.461, 1.982, 7.042], [5.927, 7.231, 11.891], [5.984, 5.89, 9.788], [10.046, 7.974, 10.414], [9.264, 9.726, 7.316], [9.85, 6.637, 11.358], [4.94, 6.733, 15.168], [1.624, 3.633, 7.142], [1.928, 0.055, 11.481], [0.616, 0.95, 11.632], [5.227, 0.574, 5.881], [6.251, 4.634, 12.168], [0.638, 4.596, 6.278], [0.384, 5.389, 10.993], [5.017, 7.252, 7.494], [4.627, 5.175, 15.062], [5.139, 8.304, 12.738], [9.304, 4.631, 8.171], [4.519, 5.859, 5.344], [5.155, 7.275, 5.867], [0.322, 10.137, 7.361], [5.906, 3.588, 16.616], [4.03, 9.174, 11.978], [6.736, 7.377, 5.483], [9.043, 1.833, 19.285], [4.384, 8.617, 5.446], [4.37, 9.854, 7.992], [9.969, 6.356, 15.5], [8.282, 6.181, 11.251], [0.079, 3.922, 11.679], [8.979, 3.137, 6.02], [4.263, 7.55, 13.912], [10.008, 3.449, 9.056], [3.632, 1.145, 13.045], [10.314, 4.23, 13.239], [3.64, 2.974, 23.136], [1.938, 7.348, 20.343], [8.883, 1.564, 22.65], [3.642, 1.602, 24.61], [1.893, 4.092, 22.833], [2.31, 9.872, 17.224], [0.141, 2.978, 23.131], [5.186, 4.156, 20.059], [5.466, 9.396, 20.233], [0.218, 0.277, 21.186], [5.388, 1.564, 22.65], [3.638, 6.862, 24.581], [6.682, 0.353, 20.73], [0.21, 3.335, 20.979], [8.082, 7.31, 18.182], [1.895, 9.349, 22.822], [5.792, 5.884, 20.633], [1.735, 1.535, 19.081], [7.14, 4.423, 24.654], [8.778, 9.274, 19.846], [3.637, 4.42, 24.656], [0.144, 8.232, 23.102], [5.388, 5.57, 24.219], [8.889, 4.089, 22.839], [10.1, 0.877, 15.584], [3.646, 9.658, 24.64], [8.893, 0.308, 24.227], [9.891, 1.858, 17.454], [5.388, 4.09, 22.844], [0.142, 4.422, 24.648], [7.143, 8.229, 23.106], [5.451, 2.192, 20.488], [0.14, 6.862, 24.574], [5.386, 6.817, 22.628], [3.326, 2.661, 21.012], [8.966, 3.914, 19.991], [5.398, 9.347, 22.824], [1.893, 6.822, 22.623], [1.863, 9.394, 19.593], [7.31, 2.887, 21.055], [7.138, 1.604, 24.611], [0.145, 9.66, 24.64], [0.142, 1.603, 24.601], [8.795, 7.31, 20.074], [3.644, 8.23, 23.103], [7.138, 6.862, 24.582], [8.812, 0.465, 20.712], [3.756, 8.138, 20.953], [7.968, 4.682, 14.589], [8.866, 2.395, 14.002], [8.884, 6.819, 22.624], [7.147, 9.659, 24.645], [6.808, 7.922, 20.906], [2.444, 5.554, 19.744], [0.145, 7.748, 21.008], [1.892, 5.57, 24.212], [4.097, 7.273, 16.475], [7.138, 2.976, 23.137], [6.434, 7.155, 15.555], [6.351, 7.678, 17.499], [8.89, 5.57, 24.214], [4.134, 0.467, 20.01], [7.698, 5.5, 20.589], [5.395, 0.308, 24.228], [1.896, 1.566, 22.648], [1.887, 3.595, 19.684], [8.893, 9.347, 22.822], [1.896, 0.308, 24.226], [5.655, 9.35, 18.288], [2.068, 0.656, 20.775], [0.058, 5.413, 17.188], [7.664, 3.904, 18.357], [9.895, 5.686, 19.237], [4.129, 10.103, 14.96], [7.903, 1.965, 16.854], [0.003, 10.348, 17.969], [2.614, 8.593, 15.448], [0.075, 0.706, 13.173], [0.205, 3.541, 18.329], [9.489, 1.014, 14.226], [3.42, 1.87, 15.542], [3.244, 3.261, 18.197], [6.862, 2.871, 17.555], [1.008, 2.541, 11.598], [3.984, 5.068, 17.405], [1.159, 9.391, 18.177], [5.923, 1.962, 18.45], [4.239, 1.07, 14.526], [5.635, 1.634, 14.375], [5.349, 6.486, 18.758], [8.288, 0.127, 13.933], [6.119, 3.806, 14.169], [0.921, 7.877, 18.064], [1.908, 5.476, 16.941], [8.546, 8.14, 14.064], [3.65, 1.235, 17.722]]}, "structure_after_r2SCAN": {"cell_angstrom": [10.5, 10.5, 30.0], "elements": "Si O Si Si Si O O Si O O Si O O O O O Si O Si O O O O Si O Si Si O O O O Si O O O Si Si Si O O O Si Si Si Si O Si O O O O O O Si O O Si O O O O O O O O O Si O O Si O O Hf Hf O O O O Hf O Hf O O O O O O O Hf O O O O Hf Hf O O O Hf Hf O O Hf Hf O O O Hf O O O O O O O Hf Hf O Hf O O O O O O O O Hf O Hf O Hf Hf O O Hf O Hf O Hf O Hf Hf O O O O O Dy O O P O O P O Dy P O P O O O Dy O O O Dy", "tags": "000101000001100001110101011000110100001110110110101011000011010011101011212221211122111211212222122122212211221122212211112211121211211221221111111111111111111111111111", "positions_angstrom": [[4.517, 4.554, 6.335], [3.075, 4.313, 7.029], [4.161, 9.939, 6.352], [8.007, 9.396, 13.185], [8.043, 7.101, 6.418], [4.252, 0.79, 10.39], [4.951, 3.144, 5.679], [3.866, 0.668, 8.833], [1.1, 3.578, 8.695], [8.564, 9.489, 8.784], [5.426, 1.963, 6.696], [10.232, 0.273, 10.462], [9.563, 3.423, 10.61], [9.339, 2.092, 8.424], [1.422, 2.11, 6.588], [8.844, 5.83, 5.822], [1.598, 0.598, 7.169], [6.409, 9.339, 13.359], [3.582, 0.198, 11.728], [8.342, 9.445, 11.592], [9.036, 8.365, 6.48], [10.408, 6.949, 12.741], [6.899, 2.22, 7.261], [9.582, 4.11, 14.387], [2.257, 0.732, 8.647], [6.769, 5.934, 11.208], [9.316, 9.425, 10.271], [7.51, 6.721, 7.916], [4.508, 1.939, 8.05], [8.569, 0.456, 6.527], [0.932, 8.793, 14.282], [10.286, 7.674, 14.171], [5.689, 4.797, 7.442], [10.298, 3.934, 15.824], [2.621, 10.382, 6.133], [6.006, 6.187, 8.214], [9.541, 4.578, 6.537], [8.461, 1.982, 7.042], [6.167, 7.337, 11.807], [5.986, 5.905, 9.781], [10.128, 8.003, 10.34], [9.264, 9.726, 7.316], [9.941, 6.64, 11.242], [4.941, 6.727, 15.028], [1.624, 3.633, 7.142], [2.001, 0.044, 11.549], [0.733, 1.017, 11.496], [5.227, 0.574, 5.881], [6.352, 4.707, 12.109], [0.638, 4.596, 6.278], [0.508, 5.419, 10.873], [5.017, 7.252, 7.494], [4.791, 5.158, 14.869], [5.336, 8.367, 12.653], [9.304, 4.631, 8.171], [4.519, 5.859, 5.344], [5.155, 7.275, 5.867], [0.322, 10.137, 7.361], [6.116, 3.664, 16.412], [4.213, 9.239, 11.91], [6.736, 7.377, 5.483], [9.078, 1.969, 19.114], [4.384, 8.617, 5.446], [4.37, 9.854, 7.992], [10.484, 6.681, 15.433], [8.393, 6.165, 11.081], [0.302, 3.935, 11.556], [8.979, 3.137, 6.02], [4.379, 7.62, 13.765], [10.008, 3.449, 9.056], [3.724, 1.11, 13.069], [10.64, 4.15, 13.138], [3.596, 3.248, 22.888], [1.926, 7.525, 20.177], [8.84, 1.837, 22.403], [3.598, 1.875, 24.362], [1.849, 4.365, 22.586], [2.381, 9.908, 17.028], [0.098, 3.251, 22.884], [5.226, 4.439, 19.597], [5.384, 9.634, 20.045], [0.16, 0.496, 20.979], [5.345, 1.837, 22.402], [3.594, 7.135, 24.333], [6.608, 0.572, 20.536], [0.267, 3.524, 20.743], [8.067, 7.587, 17.966], [1.852, 9.622, 22.574], [5.775, 6.127, 20.42], [1.541, 1.734, 18.692], [7.097, 4.696, 24.407], [8.72, 9.495, 19.646], [3.593, 4.693, 24.408], [0.1, 8.505, 22.854], [5.345, 5.843, 23.972], [8.845, 4.362, 22.592], [10.31, 1.127, 15.418], [3.603, 9.931, 24.392], [8.85, 0.581, 23.98], [10.126, 1.929, 17.419], [5.345, 4.363, 22.596], [0.099, 4.696, 24.401], [7.1, 8.502, 22.858], [5.368, 2.464, 20.186], [0.096, 7.135, 24.326], [5.342, 7.09, 22.38], [3.305, 2.95, 20.76], [8.991, 4.107, 19.805], [5.354, 9.62, 22.577], [1.849, 7.095, 22.376], [1.87, 9.641, 19.421], [7.241, 3.138, 20.81], [7.094, 1.877, 24.364], [0.101, 9.933, 24.392], [0.099, 1.876, 24.353], [8.776, 7.536, 19.873], [3.601, 8.503, 22.856], [7.094, 7.136, 24.335], [8.721, 0.664, 20.535], [3.74, 8.377, 20.729], [8.314, 5.044, 14.334], [8.852, 2.617, 13.991], [8.841, 7.092, 22.377], [7.104, 9.932, 24.398], [6.752, 8.155, 20.653], [2.587, 5.713, 19.923], [0.109, 7.99, 20.78], [1.848, 5.843, 23.965], [3.959, 7.204, 16.241], [7.094, 3.249, 22.889], [6.408, 7.224, 15.461], [6.352, 7.975, 17.309], [8.846, 5.843, 23.967], [4.052, 0.696, 19.818], [7.67, 5.738, 20.36], [5.352, 0.581, 23.981], [1.853, 1.839, 22.401], [1.964, 3.89, 19.265], [8.849, 9.62, 22.575], [1.852, 0.581, 23.978], [5.494, 9.649, 18.057], [1.935, 0.992, 20.491], [0.211, 5.581, 17.106], [7.756, 4.051, 18.175], [9.906, 5.927, 19.04], [4.402, 10.335, 15.146], [8.115, 2.08, 16.697], [0.032, 10.316, 17.704], [2.809, 8.777, 15.186], [0.012, 1.002, 12.967], [0.067, 3.75, 18.234], [9.551, 1.248, 14.137], [3.665, 2.118, 15.429], [3.482, 3.135, 18.094], [7.056, 2.947, 17.384], [1.24, 2.573, 11.351], [4.392, 4.945, 17.33], [1.24, 9.465, 18.002], [6.096, 2.045, 18.249], [4.46, 1.24, 14.47], [5.834, 1.767, 14.156], [5.379, 6.762, 18.533], [8.375, 0.292, 13.963], [6.488, 3.918, 14.093], [1.096, 7.923, 18.008], [2.097, 5.183, 17.473], [8.779, 8.316, 14.071], [3.926, 1.106, 17.476]]}, "notes_on_the_results": {"known_limit": "Where our DFT code holds a lanthanide's 4f shell in the core, it uses pslibrary's PAW files with an added f projector. That projector was set by agreement with VASP, so a repeat in VASP isn't wholly independent. "}, "run_times": ["melt and quench of 2 cells with the learned potential PET-MAD, 64 runs (168 atoms): 2,572 to 6,268 s each on 4 vCPUs (AMD EPYC, Intel Xeon).", "r²SCAN relaxation in our DFT code, 128 runs (168 atoms): 143 to 1,090 s each on 16 vCPUs (AMD EPYC, Intel Xeon).", "HSE06 single point in our DFT code, 4 runs (168 atoms): 658 to 1,428 s each on 16 vCPUs (AMD EPYC, Intel Xeon)."]}